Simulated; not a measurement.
{"formula": "ScVCu4Zn2", "space_group": "P4/mmm", "property": "magnetocrystalline anisotropy and orbital moments", "method": {"name": "r²SCAN with spin–orbit coupling, in the projected form, by second variation, summed by tetrahedra", "program": "dft", "known_error": "On 20 ferromagnetic metals in our tests, given their measured structures and orders, it had the measured easy direction for 16 and the anisotropy constant within a factor of two for 10, but another order can reverse its sign. r²SCAN has no unique form for spins that can tilt. On 60 random magnets with small cells, in the DFT code but with smearing, older PAW data and coarser k-meshes, the spin–orbit part in its multicollinear form, which we trust less, differed from the projected form's by a median of 21%, and had the other sign for 6. In the projected form, second variation came within 10% of self-consistent runs for 56 of the 58 of those that had both."}, "notes": ["The anisotropy is for 0 K, and includes the dipolar energy. We haven't tested the orbital moments against measurements."], "caution": "Some of these results are doubtful; see the notes after them.", "values": {"anisotropy_constant_MJ_per_m3": 0.0061, "anisotropy_energy_meV_per_magnetic_atom": 0.0041, "easy_axis": "c", "direction_is_clear_of_the_k_point_error": true, "orbital_moments_μB": {"spins along c": {"V": -0.015}, "spins along a": {"V": -0.013}}}, "structure": {"cell": {"a": 4.253, "c": 5.958}, "sites": [["Sc", "1a", 0, 0, 0], ["V", "1d", 0.5, 0.5, 0.5], ["Cu", "4i", 0, 0.5, 0.2689], ["Zn", "1b", 0, 0, 0.5], ["Zn", "1c", 0.5, 0.5, 0]], "relaxed_in": "r²SCAN", "starting_structure": "a calculated one from the Open Quantum Materials Database"}, "ground_state": {"method": "r²SCAN", "program": "dft", "energy_above_hull_meV_per_atom": 71, "magnetic_order": "antiferromagnetic"}, "notes_on_the_results": {"notes": ["In the calculated order, spins are opposed in all of the V–V pairs at 4.25 Å and in all at 5.96 Å. The real crystal's pattern can be another.", "Spin–orbit coupling is added to the collinear state by second variation. In r²SCAN the spin moments within atomic spheres are V ±1.53 μB.", "The easy axis is c. Spins at right angles to it, along a, cost 0.0041 meV per magnetic atom more, so K = 0.0061 MJ/m³, to within about 0.0005 from the k-points and how they are summed.", "In meV per magnetic atom, the energy along a less that along c is made of +0.0021 from spin–orbit coupling in second variation with smearing, +0.0000 from removing the smearing and +0.0020 from the dipolar fields between the atoms (without a sample's shape). Half the change in each element's spin–orbit energy is Sc +0.0022, V +0.0109, Cu −0.0009, Zn −0.0100. That splits what two elements cause together equally between them, and would add up to the first part if second order were exact.", "Orbital moments are means over a site's atoms, projected on orthogonalised (Löwdin) atomic orbitals, in second variation, and positive where parallel to the atom's spin.", "The elements' parts nearly cancel, so second variation may be far off a self-consistent result.", "The dipolar part is summed over the spin density of the run without spin–orbit coupling. It leaves out each atom's field on itself, taking an atom to be all the points that lie nearest to it. With touching spheres as the atoms, it would be +0.0025 meV per magnetic atom, in place of +0.0020.", "In its projected form, r²SCAN sees the spin density only along the direction that is being tested, so a tilt of the spins away from that direction has no exchange field.", "The finest k-mesh has 1,728 points. The directions' energies are summed on it by tetrahedra, which have no smearing but converge more slowly with the k-mesh. The density, the spin and orbital moments and the elements' shares have a Gaussian smearing of 0.1 eV. The PAW data and the cutoff, of 495 eV, are the defaults of the DFT code.", "The remaining notes are on the crystal's structure and ground state.", "Only some starts reach its moments, and DFT often gives such a metal moments that the real one lacks, so this one's may not be real."]}, "run_times": {"this_property": ["r²SCAN single point (16 atoms, 6×6×6 k-mesh, spin-polarised): 23 s on 8 vCPUs (Intel Xeon).", "NumPy and SciPy, dipolar sum over the spin density: 8 s on 8 vCPUs (Intel Xeon).", "r²SCAN single point with force-theorem magnetic anisotropy, continued from the converged state (16 atoms, 6×6×6 k-mesh, 12×12×12 k-mesh for the non-self-consistent bands, spin-polarised): 4.2 min on 8 vCPUs (Intel Xeon).", "Together these used 38 vCPU-minutes."]}}